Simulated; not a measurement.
{"formula": "BaClF", "space_group": "P4/nmm", "property": "relaxed structure and ground state", "method": {"name": "r²SCAN", "program": "dft", "in_general": "The crystal is relaxed with density functional theory in a plane-wave PAW code, using r²SCAN, a meta-GGA functional, with spin. DFT starts from a learned potential's guess (PET-MAD or PET-OMat) where that lies near the starting structure, and from the starting structure too where the guess goes far. A few collinear magnetic orders are tried wherever a moment survives, and the relaxation keeps the starting symmetry unless such an order lowers it. All this is at 0 K, for perfectly ordered crystals, without zero-point energy, spin–orbit coupling, a Hubbard U or long-range dispersion forces."}, "values": {"volume_Å3_per_atom": 23.42, "density_g_per_cm3": 4.53, "formation_energy_eV_per_atom": -3.637, "cohesive_energy_eV_per_atom": 5.04, "band_gap_eV": 5.95, "least_direct_gap_eV": 5.95, "magnetic_order": "none"}, "structure": {"origin_choice": 2, "cell": {"a": 4.405, "c": 7.242}, "sites": [["Ba", "2c", 0.25, 0.25, 0.2039], ["Cl", "2c", 0.25, 0.25, 0.6495], ["F", "2a", 0.75, 0.25, 0]], "relaxed_in": "r²SCAN", "starting_structure": "a measured one from the Crystallography Open Database", "before_relaxation": {"space_group": "P4/nmm", "origin_choice": 2, "cell": {"a": 4.394, "c": 7.225}, "sites": [["Ba", "2c", 0.25, 0.25, 0.2049], ["Cl", "2c", 0.25, 0.25, 0.6472], ["F", "2a", 0.75, 0.25, 0]]}}, "measured": ["Measured at an unlisted temperature: a = 4.394 Å and c = 7.225 Å (Sauvage, Acta Crystallographica B, 1974; COD 9013891). The relaxed volume is 0.7% larger. In the measured cell, the relaxed fractional coordinates put every atom within 0.02 Å of its measured place."], "notes_on_the_results": {"notes": ["Relaxed BaClF: space group P4/nmm, 6 atoms in the primitive cell, 23.42 Å³ per atom, 4.53 g/cm³", "Neighbours: Ba has 4 F at 2.65 Å and 5 Cl (1 at 3.23 and 4 at 3.29 Å) [1 more Cl at 4.01 Å]. Cl has 5 Ba (1 at 3.23 and 4 at 3.29 Å). F has 4 Ba at 2.65 Å.", "Formation energy: −3.637 eV per atom, from bcc Ba (space group Im-3m), Cl₂ molecules and F₂ molecules.", "Magnetism: no moments survive from a start with parallel spins.", "Band gap (r²SCAN): 5.95 eV, direct, at Γ."]}, "run_times": {"this_calculation": ["r²SCAN single point, 2 runs (6 atoms): 3 s (294 k-points) and 6 s (64 k-points, spin-polarised) on 4 vCPUs (AMD EPYC).", "r²SCAN relaxation (6 atoms, 64 k-points, 5 steps): 10 s on 4 vCPUs (AMD EPYC).", "r²SCAN single point with band energies, 2 runs (6 atoms, 64 k-points): 2 s (bands at 3 k-points) and 4 s (bands at 63 k-points) on 4 vCPUs (AMD EPYC).", "Together these used 1.7 vCPU-minutes."]}}